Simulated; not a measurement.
{"formula": "HfTi", "space_group": "Cmcm", "property": "electric field gradients and quadrupole couplings", "method": {"name": "r²SCAN", "program": "dft", "known_error": "In our tests on 74 crystals, none a known magnet or with a U, 83 quadrupole couplings lay typically 10% from the measured ones, but small ones can be far off, and in four salts with nearly degenerate d orbitals Fe's Mössbauer splittings were mostly 1.6 to 3 times too large."}, "notes": ["The gradients are for atoms at rest. Vzz is the tensor's principal value of largest size. A coupling is the size of eQVzz/h, for the isotope's tabulated quadrupole moment Q (Stone, IAEA, INDC(NDS)-0833, 2021).", "Spin–orbit coupling is left out, which can move the gradients at and beside Hf. In our tests it moved some heavy elements' by next to nothing, and Bi's in Bi₂Se₃ by over half.", "The gradients are those of the magnetic state, whose order, uneven filling of the orbitals or slight distortion can give a site a gradient or an asymmetry that the structure's symmetry forbids. Where it makes a site's atoms differ, the largest is given. An NQR line leaves out the hyperfine field of that order, which would split it."], "caution": "Some of these results are doubtful; see the notes after them.", "values": {"sites": {"Hf": {"Vzz_1e21_V_per_m2": 9.89, "asymmetry": 0.51, "isotope": "177Hf", "quadrupole_coupling_size_MHz": 806, "highest_NQR_line_MHz": 168}, "Ti": {"Vzz_1e21_V_per_m2": -0.67, "asymmetry": 0.26, "Vzz_axis": "along c", "isotope": "49Ti", "quadrupole_coupling_size_MHz": 4.01, "highest_NQR_line_MHz": 0.853}}}, "structure": {"cell": {"a": 3.024, "b": 11.157, "c": 4.709}, "sites": [["Hf", "4c", 0, 0.1749, 0.25], ["Ti", "4c", 0, 0.4379, 0.25]], "relaxed_in": "r²SCAN", "starting_structure": "a calculated one from the Alexandria database"}, "ground_state": {"method": "r²SCAN", "program": "dft", "energy_above_hull_meV_per_atom": 33, "magnetic_order": "ferromagnetic", "kind_of_order_is_decided_in_this_method": false}, "notes_on_the_results": {"notes": ["At Hf, a coarser mesh of k-points may change the gradient by up to a quarter, or by 0.04 × 10²¹ V/m² where it is small.", "The remaining notes are on the crystal's structure and ground state.", "Learned potentials relaxed some other structures of this formula and put them higher, and DFT didn't calculate them, so one may still be lower.", "The magnetic order is undecided, since the lowest states are too close to rank with confidence. DFT often gives a metal weak moments that the real one lacks, so this one's may not be real."]}, "run_times": {"this_property": ["r²SCAN single point with electric field gradients, 2 runs (4 atoms, spin-polarised): 74 s (4,860 k-points) and 3.3 min (13,182 k-points) on 16 vCPUs (AMD EPYC)."]}}